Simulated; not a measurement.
{"formula": "C15H18O3S2", "space_group": "Cc", "property": "effective masses", "method": {"name": "r²SCAN+rVV10 without spin–orbit coupling or phonons, as the bare bands' conductivity masses, averaged over each edge's carriers at 300 K", "program": "The DFT code and BoltzTraP2 26.3.1"}, "notes": ["A carrier's mass is the harmonic mean over directions.", "The distance to the next band is the least at one k-point, among the states within 0.1 eV of the edge.", "A density-of-states mass gives the effective density of states at 300 K, and can lie under the conductivity mass where a band isn't parabolic.", "Values are capped at 50 mₑ. A heavier mass is only rough, and the interpolation's noise can make it far too light.", "Coordinates of k are in the reciprocal axes of the conventional cell.", "The remaining notes are on the crystal's structure and ground state.", "In a crystal of molecules, the gap in r²SCAN+rVV10 was typically 35 to 45% narrower than by G₀W₀ in our tests."], "structure": {"cell": {"a": 7.744, "b": 15.068, "c": 12.598, "beta": 103.39}, "sites": [["C", "4a", 0, 0.0221, 0], ["C", "4a", 0.0363, 0.106, 0.9396], ["C", "4a", 0.0643, 0.3321, 0.7931], ["C", "4a", 0.0968, 0.2799, 0.9879], ["C", "4a", 0.0978, 0.1807, 0.0233], ["C", "4a", 0.1598, 0.2958, 0.8853], ["C", "4a", 0.1789, 0.088, 0.776], ["C", "4a", 0.1892, 0.0877, 0.8862], ["C", "4a", 0.2211, 0.3314, 0.0803], ["C", "4a", 0.3489, 0.2805, 0.8823], ["C", "4a", 0.3612, 0.0622, 0.9467], ["C", "4a", 0.3908, 0.306, 0.7902], ["C", "4a", 0.3681, 0.3691, 0.3548], ["C", "4a", 0.4076, 0.1842, 0.4789], ["C", "4a", 0.4752, 0.0436, 0.8819], ["H", "4a", 0.0668, 0.1044, 0.7106], ["H", "4a", 0.1109, 0.4786, 0.4059], ["H", "4a", 0.1188, 0, 0.0583], ["H", "4a", 0.1687, 0.3276, 0.1531], ["H", "4a", 0.2259, 0.4011, 0.0578], ["H", "4a", 0.261, 0.3532, 0.3945], ["H", "4a", 0.355, 0.3038, 0.0994], ["H", "4a", 0.3112, 0.2105, 0.4092], ["H", "4a", 0.3268, 0.4257, 0.3008], ["H", "4a", 0.3626, 0.2007, 0.5523], ["H", "4a", 0.3985, 0.0569, 0.0348], ["H", "4a", 0.3888, 0.313, 0.3051], ["H", "4a", 0.4101, 0.1122, 0.4712], ["H", "4a", 0.4425, 0.2507, 0.9505], ["H", "4a", 0.3977, 0.4653, 0.545], ["H", "4a", 0.4264, 0.1485, 0.2706], ["H", "4a", 0.4564, 0.4694, 0.9403], ["H", "4a", 0.5147, 0.3033, 0.7646], ["O", "4a", 0.1448, 0.1633, 0.1197], ["O", "4a", 0.1452, 0.2937, 0.605], ["O", "4a", 0.2173, 0.4435, 0.6817], ["S", "4a", 0.1993, 0.3494, 0.7008], ["S", "4a", 0.3753, 0.0577, 0.7467]], "relaxed_in": "r²SCAN+rVV10", "starting_structure": "a measured one from the Crystallography Open Database"}, "values": {"electron_mass_mₑ": 17, "electron_masses_by_direction_mₑ": {"along b": 7.3, "along a": 26, "normal to the ab plane": "over 50"}, "electron_density_of_states_mass_mₑ": 15, "effective_density_of_conduction_states_at_300_K_per_cm3": 1.5e+21, "conduction_bottom_at": "zone-boundary point k = (0.5, 0.5, −0.5)", "distance_to_the_next_conduction_band_eV": 0.0, "hole_mass_mₑ": 5.0, "hole_masses_by_direction_mₑ": {"along b": 2.1, "along a": 7.3, "normal to the ab plane": "over 50"}, "hole_density_of_states_mass_mₑ": 12, "effective_density_of_valence_states_at_300_K_per_cm3": 1.1e+21, "valence_top_at": "zone-boundary point k = (0.5, 0.5, −0.5)", "distance_to_the_next_valence_band_eV": 0.0}, "ground_state": {"method": "r²SCAN+rVV10", "program": "dft", "energy_above_hull_meV_per_atom": 212, "magnetic_order": "none"}, "notes_on_the_results": {"notes": ["Electrons, whose edge lies at the zone-boundary point k = (0.5, 0.5, −0.5): 7.32 mₑ along b, 26.5 along a and over 1100 normal to the ab plane, with a harmonic mean of 17.1. Their density-of-states mass, with all bands and valleys, is 15.2 mₑ. At the edge's own wavevector, the next band lies 0.09 eV higher. Among the states within 0.1 eV of the edge, that vertical distance falls to zero.", "Holes, whose edge lies at the zone-boundary point k = (0.5, 0.5, −0.5): 2.15 mₑ along b, 7.32 along a and 420 normal to the ab plane, with a harmonic mean of 4.97. Their density-of-states mass, with all bands and valleys, is 12.3 mₑ. At the edge's own wavevector, the next band lies 0.23 eV lower. Among the states within 0.1 eV of the edge, that vertical distance falls to zero.", "The remaining notes are on the crystal's structure and ground state.", "Its volume ends 7% smaller than in the measured structure from which it began. The calculation leaves out thermal and zero-point expansion."], "on_the_method": {"known_error": "We have no test on crystals of molecules or on bands as narrow as its electrons' and holes', whose masses depend strongly on the functional, and whose real carriers often hop as small polarons."}}, "run_times": {"this_property": ["r²SCAN+rVV10 single point with band energies, 6 runs (76 atoms, 12 k-points): from 15 s (bands at 1 k-point) to 5.7 min (bands at 320 k-points) on 16 vCPUs (Intel Xeon), summing to 20 min.", "BoltzTraP2, band interpolation and Boltzmann transport (76 atoms, 6 bands, 449 irreducible k-points): 3 s on 4 vCPUs (Intel Xeon).", "Together these used 5.2 vCPU-hours."]}}